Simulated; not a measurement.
{"formula": "Mn3CrO8", "space_group": "P6_3mc", "property": "dielectric response", "method": {"name": "r²SCAN+U (U = 1.7 eV on Mn and 1 eV on Cr) finite displacements for the vibrations and the Born charges, by forces and Berry phases, and HSE06 perturbation theory for the electronic permittivity, at 0 K, in its magnetic order", "program": "dft", "known_error": "In our tests of this method on magnetic insulators in which HSE06 gave a value, most of them with a U, the electronic permittivity was typically 5% from the measured one (12 crystals, whose mean errors reached 10%), and the static one typically 7% (15, many measured at room temperature, whose mean errors reached 21%)."}, "notes": ["Perturbation theory here doesn't take r²SCAN with spin, so the electronic permittivity is HSE06's, on the same structure.", "The indices and the reflectance, at normal incidence, hold well below the gap and above the vibrations, and the polarisability is by Clausius and Mossotti's relation. A single permittivity is a mean over directions, and the single index and the reflectance follow from the mean electronic permittivity. The principal indices are listed lowest first, and the birefringence is their spread.", "Tensors have x along a and y in the plane of a and b, and a Born tensor is that of the atom at its site's listed position, with a row for each direction of the field. An element's sites are numbered in the structure's order.", "The listed frequencies are harmonic, at Γ and transverse, with each degenerate set given once. Stability away from Γ wasn't calculated.", "The static permittivity is for a cell that keeps its shape, so it leaves out any part from a piezoelectric strain.", "The remaining notes are on the crystal's structure and ground state.", "In our tests on oxides, the gap in r²SCAN with a U missed measured ones by 0.5 eV on average, and was about as often too wide as too narrow.", "r²SCAN+U can choose the wrong magnetic order, or give one to a crystal that really has none."], "caution": "Some of these results are doubtful; see the notes after them.", "structure": {"cell": {"a": 5.674, "c": 8.724}, "sites": [["Mn", "6c", 0.168, 0.832, 0], ["Cr", "2b", "1/3", "2/3", 0.2797], ["O", "2a", 0, 0, 0.1059], ["O", "2b", "1/3", "2/3", 0.8894], ["O", "6c", 0.168, 0.832, 0.3889], ["O", "6c", 0.479, 0.521, 0.1268]], "relaxed_in": "r²SCAN+U (U = 1.7 eV on Mn and 1 eV on Cr)", "starting_structure": "a calculated one from the Materials Project"}, "values": {"static_permittivity": 19.7, "electronic_permittivity": 7.37, "ionic_permittivity": 12.3, "refractive_index": 2.72, "principal_refractive_indices": [2.523, 2.806, 2.806], "birefringence": 0.283, "reflectance_below_the_gap": 0.213, "electronic_polarisability_Å3_per_formula_unit": 19.7, "static_permittivity_tensor": [[21.4, 0, 0], [0, 21.4, 0], [0, 0, 16.3]], "electronic_permittivity_tensor": [[7.88, 0, 0], [0, 7.88, 0], [0, 0, 6.37]], "born_charges_e": [{"site": "Mn", "mean": 4.53, "tensor": [[5.64, -0.24, 0.67], [-0.24, 5.36, -0.39], [1.57, -0.91, 2.58]]}, {"site": "Cr", "mean": 5.36, "tensor": [[4.52, 0, 0], [0, 4.52, 0], [0, 0, 7.05]]}, {"site": "O1", "mean": -2.31, "tensor": [[-3.17, 0, 0], [0, -3.17, 0], [0, 0, -0.6]]}, {"site": "O2", "mean": -1.99, "tensor": [[-2.61, 0, 0], [0, -2.61, 0], [0, 0, -0.75]]}, {"site": "O3", "mean": -2.9, "tensor": [[-3.58, 0.36, 1.52], [0.36, -3.17, -0.88], [1.41, -0.82, -1.96]]}, {"site": "O4", "mean": -1.98, "tensor": [[-1.23, -0.82, -0.04], [-0.82, -2.18, 0.02], [0.6, -0.35, -2.52]]}], "infrared_active_frequencies_cm-1": [225, 252, 294, 319, 373, 386, 455, 477, 490, 500, 507, 526, 535, 538, 571, 626, 631, 654, 681], "permittivity_that_each_adds": [0.01, 1.77, 0.72, 1.99, 0.05, 0.08, 0.04, 5.55, 0.07, 0.44, 1.0, 0.06, 0.07, 0.11, 0.21, 0.04, 0.04, 0.0, 0.05], "other_optical_frequencies_cm-1": [118, 194, 196, 196, 208, 237, 292, 330, 374, 377, 440, 442, 465, 490, 494, 495, 497, 505, 514, 515, 538, 588, 616, 630, 638, 655, 715], "highest_polar_longitudinal_frequency_cm-1": 743}, "ground_state": {"method": "r²SCAN+U", "program": "dft", "energy_above_hull_meV_per_atom": 63, "magnetic_order": "ferromagnetic"}, "notes_on_the_results": {"notes": ["Of the 12.3 that the ions add to the mean permittivity, 5.55 comes from the vibration at 477 cm⁻¹ (kinetic energy 72% O and 21% Mn), 1.99 from that at 319 cm⁻¹ (70% Cr, 16% Mn and 14% O) and 1.77 from that at 252 cm⁻¹ (67% O, 20% Mn and 13% Cr). The polar vibrations' mean frequency, weighted by what each adds and taken over inverse squares, is 372 cm⁻¹.", "The lowest optical vibration's kinetic energy is 61% Mn and 33% O, and the highest one's 86% O and 12% Mn.", "Where the gap without exact exchange is narrow or closed, as it is here, HSE06's electronic permittivity can be far off.", "For comparison, the crystal was relaxed again and calculated wholly in PBEsol, with a U of 2.8 eV on Cr and 3.9 eV on Mn. Its volume there is 0.6% larger. Its gap on the k-mesh is then 0.42 eV. That gives a mean electronic permittivity of 11.07 and a static one of 21.8, with the lowest vibration at 113 cm⁻¹. That relaxation, and any run in PBEsol with phonons or Berry phases, count in this record's times, but not in its values."]}, "run_times": {"this_property": ["r²SCAN+U finite-difference Γ-point phonons with their ground state (24 atoms, 245 k-points, spin-polarised): 26 min on 16 vCPUs (Intel Xeon).", "r²SCAN+U single point with Berry-phase polarisation, 19 runs (24 atoms, 245 k-points, spin-polarised): 28 s to 3.1 min each on 16 vCPUs, summing to 29 min.", "HSE06 single point (24 atoms, 48 k-points, spin-polarised): 3.7 min on 16 vCPUs (Intel Xeon).", "HSE06 DFPT permittivity and Born charges with their ground state (24 atoms, 48 k-points, further k-points of its own for the field's response, spin-polarised): 8.3 min on 32 vCPUs (Intel Xeon).", "PBEsol+U single point, 16 runs (24 atoms, spin-polarised): from 17 s (48 k-points, light settings) to 2.5 min (288 k-points) on 4 vCPUs (Intel Xeon), summing to 14 min.", "PBEsol+U search for the lowest filling of the orbitals, 2 runs (24 atoms, 18 k-points, spin-polarised, light settings): 39 s to 3.4 min each on 4 vCPUs (Intel Xeon).", "PBEsol+U relaxation (24 atoms, 100 k-points, spin-polarised, 5 steps): 49 s on 16 vCPUs (Intel Xeon).", "PBEsol+U single point with band energies, 2 runs (24 atoms, 245 k-points, spin-polarised): 26 s (bands at 67 k-points) and 59 s (bands at 41 k-points) on 16 vCPUs (Intel Xeon).", "PBEsol+U DFPT Γ-point phonons, permittivity and Born charges with their ground state (24 atoms, 245 k-points, further k-points of its own for the field's response, spin-polarised): 8.8 min on 16 vCPUs (Intel Xeon).", "Together these used 24 vCPU-hours."]}}